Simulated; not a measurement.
{"formula": "CsNaAl2Cl8", "space_group": "R-3", "property": "orbital make-up of the electronic states", "method": {"name": "r²SCAN+rVV10, with Löwdin's projections of the states", "program": "our DFT code", "known_error": "In our tests on 61 crystals, our DFT code and VASP agreed within 0.05 eV on a centre and 1 point on a share nine times in ten, but another choice of orbitals often changes a share by 10 to 60% of itself, and typically moves a centre by 0.1 eV, or by 0.3 for an early metal's d and 0.7 for a metal's p."}, "notes": ["Our DFT code projects the states on free atoms' orbitals, made orthogonal by Löwdin's method, and our own script averages over energy, so counts and shares are approximate.", "A shell's centre is the mean energy of the middle 80% of its filled states, over all its element's atoms, and its marks are the means around their 10% and 90% points. Its count includes its share of the bonds, so a formally empty shell has one too.", "Energies are from the valence-band top, and states are counted down to −17 eV. A shell may have gaps between its marks, so its centre is a mean and needn't be a level. Weight in a distant band can pull a mark far out, and the centre too.", "The shares of the highest filled and the lowest empty state are means over any states that are degenerate with them. Those within 0.3 eV can differ, since a flatter band nearby can outweigh that state.", "The empty d shell of Cs isn't projected on, so the other atoms' shares take in part of that weight.", "These states are calculated without spin–orbit coupling, which would split Cs 5p.", "The remaining notes are on the crystal's structure and ground state.", "The gap of a halide in r²SCAN+rVV10 is typically 25 to 35% too narrow, by our tests."], "caution": "Some of these results are doubtful; see the notes after them.", "values": {"filled_shells": {"Cs 5p": {"electrons_per_atom": 6.0, "centre_eV": -5.43, "lower_mark_eV": -5.5, "upper_mark_eV": -5.1}, "Al 3p": {"electrons_per_atom": 1.5, "centre_eV": null, "lower_mark_eV": null, "upper_mark_eV": -1.6}, "Cl 3p": {"electrons_per_atom": 5.5, "centre_eV": -1.13, "lower_mark_eV": -2.9, "upper_mark_eV": -0.1}}, "shares_within_0.3_eV_of_the_valence_band_top_percent": {"Cl 3p": 99, "the rest": 1}, "shares_within_0.3_eV_of_the_conduction_band_bottom_percent": {"Cl 3p": 9, "Al 3p": 1, "the rest": 90}, "shares_of_the_highest_filled_state_percent": {"Cl 3p": 99, "the rest": 1}, "shares_of_the_lowest_empty_state_percent": {"Cl 3p": 7, "Al 3p": 1, "the rest": 93}}, "structure": {"cell": {"a": 6.426, "c": 27.564}, "sites": [["Cs", "3a", 0, 0, 0], ["Na", "3b", 0, 0, 0.5], ["Al", "6c", 0, 0, 0.25], ["Cl", "6c", 0, 0, 0.3278], ["Cl", "18f", 0.0164, 0.3254, 0.7744]], "relaxed_in": "r²SCAN+rVV10", "starting_structure": "a calculated one from the Alexandria database"}, "ground_state": {"method": "r²SCAN+rVV10", "program": "our DFT code", "energy_above_hull_meV_per_atom": 0, "magnetic_order": "none"}, "notes_on_the_results": {"notes": ["Part of Al 3p lies far down, among the s bands, which pull its lower mark down to −13.5 eV, and can pull its centre too, which comes out at −6.91 eV, so neither is given as a value.", "The highest energy at which Cs 5p holds most of the states is −5.34 eV, and the next band begins 1.25 eV above that.", "The rest of the states lies in shells that aren't named, such as most elements' outer s, or in no orbital, as between the atoms. At the conduction-band bottom it is so large that the named shells are a poor description. Most metals' empty p shells aren't projected on, so their neighbours' counts and shares take in part of that weight."]}, "run_times": {"this_property": ["Our DFT code, r²SCAN+rVV10 single point with density of states (12 atoms, 5×5×5 k-mesh, 10×10×10 k-mesh for the density of states): 20 s on 16 vCPUs (AMD EPYC)."]}}